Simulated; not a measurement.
{"formula": "Mo5O12F3", "space_group": "P1", "property": "relaxed structure and formation energy", "method": {"name": "r²SCAN+U (U = 2.7 eV on Mo)", "program": "dft", "known_error": "On oxides and halides with a U in our tests, it missed measured formation enthalpies by 0.03 eV per atom and volumes by 1% on average. Its competing phases and elements may have used any of our builds. Put on one zero, their energies agreed within 0.13 meV per atom in nine of ten, but about one magnetic run in fifty ended in another state."}, "notes": ["The hull is built from a list of measured and predicted phases of these elements, in the same method. Most of those were relaxed by a learned potential and then loosely by DFT, which in a few left the potential's cell as it was.", "The energies of the metals with a U, and of O₂, F₂ and Cl₂, each have a shift that is fitted to measured formation enthalpies.", "In our tests on fluorides of Cr and Co, the method favoured the metal's higher valence by about 0.2 eV per metal atom, which bears on the energy above the hull.", "A label such as Mo1 counts that element's sites, in the structure's order.", "The formation energy is relative to Mo's fitted energy, O₂'s fitted energy and F₂'s fitted energy.", "Our list of phases has no other structure of this formula, so none was compared.", "Its gap is called direct or indirect in the zone of the magnetic cell, which is twice as large as the crystal's primitive cell and folds its bands.", "The gap in r²SCAN+U may be too narrow, but a U on Mo or W can also open a gap in a crystal that is really a metal.", "r²SCAN+U can choose the wrong magnetic order, or give one to a crystal that really has none.", "A U can give moments to a compound with one d electron that really has none, as it does the metal SrVO₃, and VO₂, whose ions really pair."], "caution": "Some of these results are doubtful; see the notes after them.", "values": {"formation_energy_eV_per_atom": -2.076, "energy_above_hull_meV_per_atom": 4, "band_gap_eV": 0.39, "gap_is_direct": false, "least_direct_gap_eV": 0.43, "density_g_per_cm3": 4.23, "volume_Å3_per_atom": 14.3, "magnetic_order": "antiferromagnetic", "kind_of_order_is_decided_in_this_method": true, "net_moment_μB_per_formula_unit": 0.0, "dimensions_of_bonding": 3, "is_polar": true, "nearest_neighbours_Å": {"Mo–O": 1.74, "Mo–F": 1.99}, "neighbours": {"Mo1 and Mo3": "5 O at 1.74 to 2.11 Å and 1 F at 2.09 to 2.13 Å [MoO₅F octahedron, uneven bonds, angles 81 to 100°]", "Mo2": "5 O (4 at 1.75 to 1.87 and 1 at 2.16 Å) and 1 F at 2.21 Å [MoO₅F octahedron, uneven bonds, angles 81 to 101°]", "Mo4": "5 O at 1.74 to 2.07 Å and 1 F at 2.19 Å [MoO₅F octahedron, uneven bonds, angles 79 to 100°]", "Mo5": "4 O at 1.84 to 2.01 Å and 2 F at 1.99 and 2.03 Å [MoO₄F₂ octahedron]", "O1, O3, O4, O6, O7, O9 and O11": "2 Mo at 1.80 to 1.94 Å (168 to 179° apart)", "O2, O5, O8, O10 and O12": "2 Mo (1 at 1.74 to 1.77 and 1 at 1.99 to 2.16 Å) (166 to 179° apart)", "F1, F2 and F3": "2 Mo at 1.99 to 2.21 Å (175 to 179° apart)"}, "shortest_distances_of_other_pairs_Å": {"Mo–Mo": 3.72}, "lowest_mixture_of_other_formulas": [{"formula": "Mo9O26", "space_group": "P2/c", "share_of_atoms": 0.75, "formation_energy_eV_per_atom": -1.916, "structure_is_from": "the Materials Project"}, {"formula": "MoF3", "space_group": "R-3c", "share_of_atoms": 0.143, "formation_energy_eV_per_atom": -2.795, "structure_is_from": "the Materials Project"}, {"formula": "MoO2F2", "space_group": "Cmcm", "share_of_atoms": 0.107, "formation_energy_eV_per_atom": -2.276, "structure_is_from": "Alexandria"}], "energy_above_that_mixture_meV_per_atom": 4}, "measured": ["Measured on MoO2.4F0.6 (alloy, cubic ReO3 structure, Pm-3m): density 4.11 g/cm³ (directly measured density).", "Measured on MoO2.4F0.6 (alloy, cubic ReO3 structure, Pm-3m): density 4.22 g/cm³ (X-ray density from cell)."], "structure": {"cell": {"a": 5.524, "b": 6.68, "c": 8.439, "alpha": 76.7, "beta": 71.12, "gamma": 89.65}, "sites": [["Mo", "1a", 0, 0, 0], ["Mo", "1a", 0.1124, 0.8058, 0.5985], ["Mo", "1a", 0.4208, 0.6283, 0.1909], ["Mo", "1a", 0.5287, 0.4202, 0.7947], ["Mo", "1a", 0.7677, 0.2216, 0.3913], ["O", "1a", 0.0782, 0.9111, 0.7884], ["O", "1a", 0.1664, 0.8147, 0.0951], ["O", "1a", 0.2747, 0.7175, 0.3981], ["O", "1a", 0.281, 0.2125, 0.8922], ["O", "1a", 0.3677, 0.6072, 0.6961], ["O", "1a", 0.4774, 0.5112, 0.9924], ["O", "1a", 0.5896, 0.4313, 0.2904], ["O", "1a", 0.6697, 0.8264, 0.0884], ["O", "1a", 0.6823, 0.3137, 0.595], ["O", "1a", 0.8662, 0.6075, 0.6962], ["O", "1a", 0.8755, 0.1212, 0.1962], ["O", "1a", 0.9542, 0.0012, 0.4998], ["F", "1a", 0.0882, 0.4192, 0.2944], ["F", "1a", 0.4575, 0.024, 0.4909], ["F", "1a", 0.784, 0.2138, 0.8937]], "relaxed_in": "r²SCAN+U (U = 2.7 eV on Mo)", "before_relaxation": {"source": "a calculated one from the Alexandria database", "space_group": "P1", "cell": {"a": 5.623, "b": 6.801, "c": 8.59, "alpha": 76.73, "beta": 71.13, "gamma": 89.75}, "sites": [["Mo", "1a", 0, 0, 0], ["Mo", "1a", 0.1124, 0.8066, 0.5985], ["Mo", "1a", 0.4164, 0.6295, 0.1916], ["Mo", "1a", 0.5305, 0.4202, 0.796], ["Mo", "1a", 0.7652, 0.2227, 0.3922], ["O", "1a", 0.0804, 0.9059, 0.7897], ["O", "1a", 0.167, 0.8151, 0.0967], ["O", "1a", 0.2762, 0.7176, 0.4018], ["O", "1a", 0.288, 0.209, 0.8925], ["O", "1a", 0.3636, 0.6011, 0.6991], ["O", "1a", 0.4843, 0.5074, 0.9916], ["O", "1a", 0.5795, 0.4264, 0.2947], ["O", "1a", 0.668, 0.8256, 0.0899], ["O", "1a", 0.686, 0.3117, 0.5948], ["O", "1a", 0.8629, 0.6093, 0.6933], ["O", "1a", 0.8764, 0.1222, 0.1989], ["O", "1a", 0.9585, 0.0039, 0.5006], ["F", "1a", 0.083, 0.4258, 0.2913], ["F", "1a", 0.461, 0.0193, 0.4948], ["F", "1a", 0.7942, 0.2117, 0.8923]]}}, "notes_on_the_results": {"notes": ["DFT reaches this structure both by itself and after a learned potential has taken the relaxation's first steps. No distortion of lower symmetry was looked for, except any that an order of spins or orbitals brings, so the crystal may be unstable against one.", "Through their 5 O and 1 F, Mo1 to Mo4 each share corners with 6 Mo (Mo–O/F–Mo 166 to 179°). Through its 4 O and 2 F, Mo5 shares corners with 6 Mo (Mo–O/F–Mo 168 to 179°).", "Occupations of the d shells' natural orbitals, out of 1 for each spin, with U = 2.7 eV on Mo: Mo1, majority 0.82, 0.39, 0.38, 0.36, 0.34 and minority 0.37, 0.36, 0.35, 0.29, 0.23; Mo2, majority 0.44, 0.42, 0.39, 0.38, 0.35 and minority 0.40, 0.39, 0.38, 0.37, 0.35; Mo3, majority 0.75, 0.43, 0.42, 0.37, 0.36 and minority 0.36, 0.35, 0.31, 0.29, 0.27; Mo4, majority 0.43, 0.40, 0.39, 0.38, 0.36 and minority 0.42, 0.39, 0.38, 0.36, 0.34. Other sites are left out.", "The electrons with a U may settle in several states, and this is the lowest that a search found in this cell."]}, "run_times": {"relaxation_and_ground_state": ["The learned potential PET-MAD, first guess at the structure, which DFT may not use (20 atoms): 18 s on 4 vCPUs (AMD EPYC).", "r²SCAN+U single point, 102 runs: from 10 s (20 atoms, 72 k-points, light settings) to 2.4 min (40 atoms, 56 k-points, spin-polarised, light settings) on 16 vCPUs (AMD EPYC), summing to 76 min.", "r²SCAN+U search for the lowest filling of the orbitals, 2 runs (20 atoms, 12 k-points, spin-polarised, light settings): 77 to 78 s each on 4 vCPUs (AMD EPYC).", "r²SCAN+U search for the lowest filling of the orbitals, 2 runs (40 atoms, spin-polarised, light settings): 26 s (9 k-points) and 28 s (6 k-points) on 16 vCPUs (AMD EPYC).", "r²SCAN+U relaxation, 12 runs: from 44 s (20 atoms, 36 k-points, spin-polarised, 10 steps) to 4.5 min (40 atoms, 72 k-points, spin-polarised, 10 steps) on 16 vCPUs (AMD EPYC), summing to 23 min.", "r²SCAN+U single point with band energies, 3 runs (40 atoms, 72 k-points, spin-polarised): from 2.1 min (bands at 45 k-points) to 4.7 min (bands at 154 k-points) on 16 vCPUs (AMD EPYC), summing to 9.8 min.", "Together these used 29 vCPU-hours."]}}